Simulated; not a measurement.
{"material": "amorphous SiO₂/largely crystalline HfO₂ with an oxide layer of Li, at 3.6×10¹⁴ cations/cm²", "family": "thinner and thicker dipole layers between amorphous silica and largely crystalline hafnia", "design": {"dopant": "Li", "codopant": null, "share": 50, "cations": 4}, "added_cations_1e14_per_cm2": {"Li": 3.63}, "method": "Learned potentials made this structure. NEP89 quenched the two films, and PET-MAD relaxed them, and then, with every mass set to 25 u, melted the middle of the stack at 5000 K, held it at 3200 K for 4.5 ps, cooled it to 1400 K in 9 ps and then to 100 K, and relaxed it. r²SCAN at 500 eV (PAW, Γ point, dipole correction) then relaxed it for up to 12 steps, towards 0.12 eV/Å. Atoms tagged 0 stayed where the potentials put them, and those tagged 2 moved as one body. The undoped stacks' and crystalline oxides' values were calculated beforehand in the DFT code, with the same PAW files. A threshold shift is the vacuum step of a blank, which is the same stack with a layer of HfO₂, less this stack's. The blank's layer has as many cations as this one. What HSE06 adds to the blank is taken from a blank with eight. No cell was tested for whether bonds still join the silica to the hafnia.", "check_against_measurements": "At this dose the method failed its check. With La, Al and Y, mean shifts from the blank were 0.165 V off, where predicting no shift gives 0.166, though the three came out in the measured order. From the stack with no layer, which wasn't the check's zero, they were 0.05 V off. The measured values were interpolated or scaled from other doses, and the other elements and quantities are unchecked at this one. No measured shift was compared for Li.", "limits": "There is no silicon channel, gate metal or fixed charge, and the layer was put at the interface by hand. The potentials have no explicit long-range electrostatics. PET-MAD's energies favour large dipoles more than r²SCAN's do, so it probably exaggerates differences between layers. The slab's free faces can set its gap. The melt's height is fixed by an assumed volume for each oxide, which the added thickness mostly repeats.", "note": "This is one small glass. Its step scatters from glass to glass by 0.6 to 1.2 V, depending on the layer, so only the mean of many is a prediction. A state's shares are as the DFT code divides it among the atoms, and another division would give other shares.", "zero_of_the_shifts": "The blank only adds HfO₂ to HfO₂, which should shift nothing, yet its vacuum step lies 0.21 ± 0.05 V from that of the stack with no layer, for an unknown cause. So the zero of these shifts is unsure by about that much, and those from the blank were mostly more negative than the measured ones.", "threshold_shift_of_all_cells_V": {"mean": -0.721, "standard_error": 0.085, "cells": 127, "mean_from_the_stack_with_no_layer": -0.509}, "r2SCAN": {"vacuum_step_hafnia_less_silica_eV": -0.606, "slab_gap_eV": 4.38, "highest_filled_state_shares": {"O": 0.91, "Si": 0.0, "Hf": 0.05, "Li": 0.03}, "lowest_empty_state_shares": {"O": 0.39, "Si": 0.0, "Hf": 0.6, "Li": 0.0}, "threshold_shift_V": -1.006, "largest_force_left_eV_per_angstrom": 0.089, "dopants": {"Li": {"effective_coordination_number": 2.87, "oxygen_bond_angstrom": 1.96, "share_of_its_oxygens_on_Si": 0.55, "share_of_its_oxygens_on_Hf": 0.55}}, "Si_O_Si_bridges": 46, "oxygens_on_one_Si": 4, "O_O_bonds": 0}, "structure_from_the_learned_potentials": {"cell_angstrom": [10.5, 10.5, 27.0], "elements": "O O O O O O Si O O O O Si O Si O O O O O O Si Si O O O Si O O Si Si O O Si O O O Si Si O O O Si O Si O Si O O O O O Si Si Si O O Si Si O Si O Si O Si O O O Si O O O Si O Hf Hf O O Hf O Hf Hf O O Hf O O Hf O O O O O Hf Hf Hf O O O O O O Hf O Hf O O O Hf O Hf O Hf Hf Hf O O Hf O O O O O O Hf O O O O O O O O Hf O O O Hf Hf O O Hf Hf O O Li O Li Li O Li", "tags": "011100101001001010101011100101000010110010110100011001110010010011011101122211221122222221111111222122221222111221111121211112221121122121222111111111", "positions_angstrom": [[5.513, 0.102, 5.557], [9.722, 0.749, 9.982], [10.255, 6.712, 12.22], [6.342, 6.647, 10.154], [1.048, 9.253, 6.321], [4.401, 6.578, 8.446], [4.33, 3.453, 9.684], [0.268, 1.223, 5.516], [5.151, 0.481, 12.301], [9.171, 1.807, 7.502], [7.974, 6.078, 5.388], [3.77, 0.862, 11.461], [6.774, 4.021, 6.366], [9.333, 6.546, 8.13], [7.946, 0.81, 12.04], [2.059, 8.61, 8.635], [9.518, 9.26, 11.743], [5.366, 3.629, 8.448], [9.636, 6.749, 9.719], [2.837, 3.448, 9.008], [5.256, 7.556, 9.365], [8.251, 4.642, 6.167], [4.683, 4.627, 10.751], [7.991, 7.181, 13.04], [7.205, 4.528, 11.734], [6.03, 10.327, 8.572], [4.247, 4.987, 6.404], [6.441, 0.192, 10.058], [10.263, 1.562, 8.655], [2.653, 8.722, 10.126], [8.074, 7.434, 7.575], [4.642, 2.486, 6.149], [9.298, 1.867, 5.882], [9.106, 3.44, 5.445], [0.096, 1.207, 12.478], [2.879, 0.58, 6.056], [6.564, 10.488, 11.649], [0.432, 6.641, 10.729], [4.71, 0.629, 8.031], [7.489, 8.835, 5.461], [2.797, 1.148, 12.734], [4.408, 0.924, 6.441], [1.534, 7.842, 10.907], [1.457, 2.139, 12.728], [7.22, 0.104, 7.518], [6.012, 5.447, 11.277], [5.75, 8.758, 8.334], [9.016, 5.047, 7.556], [2.831, 7.26, 6.5], [1.645, 3.001, 11.368], [2.903, 10.265, 10.614], [1.318, 0.357, 6.437], [1.547, 7.996, 7.227], [1.482, 3.715, 9.932], [0.233, 2.2, 15.979], [1.203, 5.285, 10.278], [7.268, 7.373, 6.142], [4.265, 6.544, 6.824], [6.589, 8.937, 12.02], [5.257, 3.793, 6.835], [1.049, 0.831, 7.974], [6.441, 7.68, 13.04], [5.643, 7.14, 6.181], [7.098, 10.354, 5.906], [4.309, 2.059, 10.531], [4.148, 8.144, 10.397], [0.276, 7.023, 7.51], [9.517, 0.388, 11.567], [5.507, 6.421, 12.558], [0.238, 3.036, 9.169], [8.124, 0.929, 5.244], [9.412, 8.004, 12.815], [5.615, 1.975, 17.916], [0.404, 1.868, 21.325], [0.405, 7.123, 21.323], [5.657, 3.021, 21.747], [0.582, 10.02, 16.15], [5.596, 3.349, 16.448], [9.158, 8.272, 21.748], [9.156, 9.708, 20.219], [0.339, 0.954, 17.584], [9.174, 9.972, 18.014], [2.15, 8.27, 21.749], [7.404, 7.124, 21.328], [7.404, 0.619, 19.739], [3.904, 0.618, 19.736], [2.155, 4.457, 20.226], [5.655, 8.272, 21.756], [9.155, 5.83, 21.697], [5.49, 7.154, 17.531], [8.914, 3.668, 14.019], [3.901, 4.58, 15.978], [5.83, 8.756, 16.367], [2.074, 8.586, 16.643], [7.438, 0.92, 17.588], [7.189, 4.743, 16.063], [7.408, 3.345, 19.932], [3.905, 5.87, 19.741], [0.408, 5.861, 19.744], [5.778, 8.075, 14.436], [0.406, 3.336, 19.934], [3.904, 7.121, 21.328], [5.652, 0.581, 21.693], [2.154, 9.706, 20.218], [7.28, 2.243, 15.975], [0.405, 8.585, 19.925], [2.158, 5.828, 21.698], [5.656, 4.461, 20.222], [7.819, 7.588, 16.634], [3.912, 0.784, 17.563], [9.088, 2.051, 17.816], [5.654, 9.709, 20.224], [9.158, 4.459, 20.225], [7.254, 5.953, 17.61], [2.186, 7.185, 18.088], [9.126, 5.045, 17.994], [2.025, 3.311, 16.015], [5.696, 9.95, 18.056], [2.153, 3.018, 21.754], [7.425, 10.039, 16.015], [3.905, 3.344, 19.937], [0.459, 4.696, 16.03], [2.166, 4.621, 18.006], [3.777, 5.985, 17.504], [4.062, 2.027, 15.829], [9.154, 0.578, 21.692], [3.906, 8.592, 19.939], [0.404, 0.612, 19.74], [5.566, 4.67, 18.08], [2.179, 1.944, 17.582], [7.404, 5.871, 19.744], [1.722, 3.01, 14.024], [9.262, 8.944, 16.149], [9.155, 3.02, 21.752], [5.653, 5.83, 21.696], [3.322, 7.203, 15.846], [7.405, 1.875, 21.321], [0.518, 5.869, 17.646], [7.404, 8.592, 19.937], [2.153, 0.576, 21.69], [3.904, 1.871, 21.322], [9.069, 3.466, 15.884], [2.259, 9.947, 18.132], [0.184, 7.547, 16.628], [8.592, 5.212, 12.958], [9.744, 8.616, 14.228], [3.912, 0.714, 14.486], [7.829, 2.987, 12.687], [3.947, 9.804, 16.089], [4.314, 6.535, 14.428]]}, "structure_after_r2SCAN": {"cell_angstrom": [10.5, 10.5, 27.0], "elements": "O O O O O O Si O O O O Si O Si O O O O O O Si Si O O O Si O O Si Si O O Si O O O Si Si O O O Si O Si O Si O O O O O Si Si Si O O Si Si O Si O Si O Si O O O Si O O O Si O Hf Hf O O Hf O Hf Hf O O Hf O O Hf O O O O O Hf Hf Hf O O O O O O Hf O Hf O O O Hf O Hf O Hf Hf Hf O O Hf O O O O O O Hf O O O O O O O O Hf O O O Hf Hf O O Hf Hf O O Li O Li Li O Li", "tags": "011100101001001010101011100101000010110010110100011001110010010011011101122211221122222221111111222122221222111221111121211112221121122121222111111111", "positions_angstrom": [[5.513, 0.102, 5.557], [9.696, 0.771, 9.966], [10.235, 6.716, 12.206], [6.349, 6.631, 10.11], [1.048, 9.253, 6.321], [4.401, 6.578, 8.446], [4.322, 3.442, 9.677], [0.268, 1.223, 5.516], [5.127, 0.47, 12.286], [9.171, 1.807, 7.502], [7.974, 6.078, 5.388], [3.747, 0.862, 11.455], [6.774, 4.021, 6.366], [9.333, 6.546, 8.13], [7.924, 0.767, 12.044], [2.059, 8.61, 8.635], [9.474, 9.222, 11.601], [5.366, 3.629, 8.448], [9.639, 6.731, 9.715], [2.837, 3.448, 9.008], [5.257, 7.558, 9.36], [8.251, 4.642, 6.167], [4.65, 4.627, 10.73], [7.94, 7.164, 12.948], [7.194, 4.498, 11.63], [6.03, 10.327, 8.572], [4.247, 4.987, 6.404], [6.432, 0.228, 10.046], [10.263, 1.562, 8.655], [2.651, 8.712, 10.128], [8.074, 7.434, 7.575], [4.642, 2.486, 6.149], [9.298, 1.867, 5.882], [9.106, 3.44, 5.445], [0.068, 1.145, 12.459], [2.879, 0.58, 6.056], [6.535, 10.472, 11.631], [0.433, 6.624, 10.729], [4.71, 0.629, 8.031], [7.489, 8.835, 5.461], [2.762, 1.156, 12.718], [4.408, 0.924, 6.441], [1.543, 7.817, 10.903], [1.401, 2.12, 12.675], [7.22, 0.104, 7.518], [5.997, 5.428, 11.221], [5.75, 8.758, 8.334], [9.016, 5.047, 7.556], [2.831, 7.26, 6.5], [1.603, 2.906, 11.28], [2.889, 10.256, 10.61], [1.318, 0.357, 6.437], [1.547, 7.996, 7.227], [1.467, 3.702, 9.897], [0.122, 2.41, 15.861], [1.198, 5.262, 10.291], [7.268, 7.373, 6.142], [4.265, 6.544, 6.824], [6.541, 8.904, 11.919], [5.257, 3.793, 6.835], [1.049, 0.831, 7.974], [6.386, 7.663, 12.964], [5.643, 7.14, 6.181], [7.098, 10.354, 5.906], [4.301, 2.052, 10.526], [4.15, 8.141, 10.393], [0.276, 7.023, 7.51], [9.481, 0.357, 11.534], [5.483, 6.384, 12.495], [0.227, 3.058, 9.105], [8.124, 0.929, 5.244], [9.344, 8.01, 12.722], [5.462, 2.155, 17.728], [0.248, 2.034, 21.13], [0.248, 7.289, 21.128], [5.501, 3.187, 21.552], [0.411, 10.209, 15.957], [5.452, 3.541, 16.261], [9.002, 8.438, 21.553], [8.999, 9.874, 20.024], [0.189, 1.118, 17.41], [9.012, 10.144, 17.829], [1.993, 8.436, 21.554], [7.248, 7.29, 21.133], [7.248, 0.784, 19.544], [3.747, 0.784, 19.541], [1.998, 4.623, 20.031], [5.498, 8.438, 21.561], [8.998, 5.996, 21.502], [5.35, 7.331, 17.392], [8.85, 3.751, 13.902], [3.803, 4.836, 15.735], [5.655, 8.912, 16.201], [1.899, 8.754, 16.459], [7.263, 1.087, 17.391], [7.022, 4.944, 15.857], [7.252, 3.511, 19.737], [3.748, 6.036, 19.546], [0.251, 6.027, 19.549], [5.702, 8.101, 14.325], [0.25, 3.501, 19.739], [3.748, 7.286, 21.133], [5.495, 0.746, 21.498], [1.997, 9.871, 20.023], [7.116, 2.424, 15.79], [0.248, 8.751, 19.73], [2.001, 5.994, 21.503], [5.5, 4.627, 20.027], [7.672, 7.772, 16.499], [3.763, 0.969, 17.394], [8.918, 2.212, 17.611], [5.498, 9.875, 20.029], [9.002, 4.625, 20.03], [7.103, 6.123, 17.423], [2.029, 7.355, 17.894], [8.976, 5.183, 17.776], [1.905, 3.476, 15.884], [5.545, 10.122, 17.874], [1.996, 3.183, 21.559], [7.245, 10.204, 15.815], [3.748, 3.509, 19.742], [0.338, 4.898, 15.826], [2.035, 4.791, 17.794], [3.637, 6.182, 17.326], [3.869, 2.257, 15.687], [8.997, 0.744, 21.497], [3.749, 8.758, 19.744], [0.248, 0.777, 19.545], [5.413, 4.84, 17.886], [2.033, 2.113, 17.449], [7.247, 6.037, 19.549], [1.628, 3.081, 13.901], [9.087, 9.12, 15.99], [8.998, 3.186, 21.556], [5.496, 5.996, 21.501], [3.226, 7.439, 15.692], [7.248, 2.04, 21.126], [0.366, 6.039, 17.447], [7.247, 8.758, 19.742], [1.997, 0.742, 21.495], [3.747, 2.036, 21.127], [8.943, 3.64, 15.775], [2.105, 10.111, 17.93], [0.012, 7.737, 16.486], [8.561, 5.231, 12.816], [9.622, 8.724, 14.092], [3.784, 0.853, 14.42], [7.771, 2.995, 12.64], [3.828, 10.025, 15.893], [4.171, 6.447, 14.39]]}, "run_times": ["melt and quench of 2 cells with the learned potential PET-MAD, 64 runs (150 atoms): 2,123 to 4,184 s each on 4 vCPUs (AMD EPYC, Intel Xeon).", "r²SCAN relaxation, 127 runs (150 atoms): 63 to 584 s each on 16 vCPUs (AMD EPYC, Intel Xeon).", "HSE06 single point, 4 runs (150 atoms): 293 to 664 s each on 16 vCPUs (AMD EPYC)."]}